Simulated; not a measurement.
{"formula": "La5Au", "space_group": "P4/mmm", "property": "plasma frequency and Fermi velocity", "method": {"name": "r²SCAN", "program": "The DFT code and BoltzTraP2 26.3.1", "known_error": "In our tests on 28 metals, its plasma frequencies missed the measured ones by 13% in the median and were mostly too high, most of all in the magnets Fe and FeSn, at 1.7 and 2.6 times the measured."}, "notes": ["BoltzTraP2 interpolated the bands from 266 irreducible k-points. The sums over the Fermi surface are at 300 K, without spin–orbit coupling. The plasma frequency is Drude's, unscreened. All electrons are taken to have one mean free path λ, which isn't calculated. Correlations that make electrons heavier are left out.", "These are the figures of the magnetic order that is given, and can change much with that order.", "The remaining notes are on the crystal's structure and ground state.", "r²SCAN can give a metal moments that are too large, or that the real one lacks, and can choose the wrong order."], "values": {"plasma_frequency_eV": 2.79, "rms_fermi_velocity_1e5_m_per_s": 2.98, "resistivity_times_mean_free_path_1e-16_ohm_m2": 20.6, "lowest_plasma_frequency_eV": 1.79, "highest_plasma_frequency_eV": 3.17, "resistivity_times_mean_free_path_along_best_axis_1e-16_ohm_m2": 16.2, "resistivity_times_mean_free_path_along_worst_axis_1e-16_ohm_m2": 45.9}, "structure": {"cell": {"a": 3.823, "c": 14.206}, "sites": [["La", "1a", 0, 0, 0], ["La", "2g", 0, 0, 0.3729], ["La", "2h", 0.5, 0.5, 0.1838], ["Au", "1d", 0.5, 0.5, 0.5]], "relaxed_in": "r²SCAN", "starting_structure": "a calculated one from the Alexandria database"}, "ground_state": {"method": "r²SCAN", "program": "dft", "energy_above_hull_meV_per_atom": 14, "magnetic_order": "antiferromagnetic"}, "notes_on_the_results": {"notes": ["The plasma frequency is 3.17 eV in the ab plane and 1.79 along c, with a root mean square of 2.79. On their own k-mesh, these sums have 1.16 states per eV and atom at the Fermi level.", "The resistivity times λ is 16.2 × 10⁻¹⁶ Ω m² in the ab plane and 45.9 along c, with a harmonic mean of 20.6."]}, "run_times": {"this_property": ["r²SCAN single point with band energies, 5 runs (6 atoms, 486 k-points, spin-polarised): from 30 s (bands at 56 k-points) to 77 s (bands at 320 k-points) on 16 vCPUs (AMD EPYC), summing to 4.5 min.", "BoltzTraP2, band interpolation and Boltzmann transport, 3 runs (6 atoms, 12 bands): from 4 s (56 irreducible k-points) to 5 s (110 irreducible k-points) on 4 vCPUs (AMD EPYC), summing to 13 s.", "Together these used 72 vCPU-minutes."]}}